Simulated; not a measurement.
{"molecule": "WBr4", "what": "The cross section and rate for the ionisation of tungsten tetrabromide by electrons, with its polarisability, in the gas", "formula": "Br4W", "about": "Each species is calculated as one molecule in vacuum, in its lowest form found. Molecules are chosen to fill series, and some have never been made.", "series": ["The ions of MBr4, in the gas", "The ions of WX4, in the gas", "The ions of WCl₄₋ₙBrₙ, in the gas", "The ions of WBrₙ, in the gas"], "method": {"structure": "The lowest form found of the neutral, a triplet, from starts that the learned potential OrbMol-v2 proposed. It was relaxed in ωB97X-D3(BJ), in PySCF.", "cross_section": "The binary-encounter-Bethe (BEB) model of Kim and Rudd (Phys. Rev. A 50, 3954), a formula with no fitted constant, on the binding and kinetic energies of Hartree–Fock orbitals from PySCF 2.15.1. Those are in def2-TZVP. The level with the largest share (86%) of the orbital that ωB97X-D3(BJ)'s ion lacks is moved to ωB97M-V's vertical ionisation energy, as is any that lies above that, and the others keep Hartree–Fock's energies, which are often too deep. The rates depend strongly on those levels, so they're rougher than the peak. It's the total over all the ions that a collision gives, but leaves out excitation followed by autoionisation. Orbitals of like energies are listed together. Atoms beyond Ne have that basis uncontracted, and SBKJC core potentials, after Huo and Kim (Chem. Phys. Lett. 319, 576). Ionisation from those cores is left out.", "on_G₀W₀'s_levels": "The same sum, on ωB97X-D3(BJ)'s orbitals in that basis, with their binding energies from PySCF's G₀W₀ (density-fitted, by analytic continuation), and with no level moved. Each estimates a band of the photoelectron spectrum, without spin–orbit coupling, though beyond about 20 eV a real band often breaks up into satellites. Levels that DFT puts deeper than 40 eV only keep DFT's energies, and are marked so. A level's make-up is Löwdin's, in the free atoms' orbitals. Each spin has levels of its own, which only roughly stand for the ion's multiplets.", "dipole_and_polarisability": "ωB97M-V without its VV10 term, in PySCF, with all electrons in x2c-TZVPPall and diffuse functions. The polarisability is the electronic part alone, from the dipole in small static fields."}, "checks_against_measurements": ["On 1 measured peak cross section of a transition metal's compound, BEB on Hartree–Fock's levels is off by 0.30 Å² (2.0%), but that is too few to judge. BEB on G₀W₀'s levels is off by 9.7%.", "The rates, and the cross sections away from the peak, aren't checked.", "On 23 measured first photoelectron bands of transition metals' compounds (mostly closed shells), G₀W₀ is off by a mean of 0.25 eV (2.6%) and at most 0.7 eV, which passes the limit of 5% that was set beforehand. Their deeper levels aren't checked.", "On 16 measured polarisabilities (of hydrides, halides, three metallocenes and OsO4), ωB97M-V is off by a mean of 0.31 Å³ (3.6%), which passes the limit of 6% that was set beforehand, as do its trends. It had no case like this one, so this counts as unchecked."], "vertical_ionisation_energy_eV": {"ωB97M-V": 8.19, "PBE0-D3(BJ)": 7.96, "r²SCAN-D4": 7.8, "B2GP-PLYP-D3(BJ)": 7.71, "CCSD(T)": 7.91}, "Hartree–Fock_orbitals_[binding_eV,kinetic_eV,electrons]": [[10.1, 34.7, 2, "moved to the ionisation energy"], [11.5, 18.8, 3], [11.8, 18.8, 3], [12.8, 17.1, 6], [13.0, 17.4, 2], [13.9, 24.0, 6], [14.8, 18.6, 2], [15.5, 32.5, 2], [28.4, 14.6, 6], [28.9, 13.1, 2], [54.9, 50.3, 3], [58.4, 49.6, 3], [95.7, 37.0, 1], [98.1, 36.4, 1]], "BEB_cross_section_Å²": {"10 eV": 0.372, "12 eV": 0.876, "15 eV": 3.5, "20 eV": 8.69, "30 eV": 14.7, "50 eV": 18.9, "70 eV": 19.4, "100 eV": 18.3, "200 eV": 13.9, "500 eV": 7.89, "1000 eV": 4.72}, "its_peak": {"eV": 64, "Å²": 19.4}, "BEB_rate_coefficient_for_Maxwellian_electrons_m³_per_s": {"kT = 2 eV": {"value": 6.6e-16, "with_the_methods'_highest_and_lowest_ionisation_energies": [6.6e-16, 8e-16]}, "kT = 3 eV": {"value": 4.9e-15, "with_the_methods'_highest_and_lowest_ionisation_energies": [4.9e-15, 5.5e-15]}, "kT = 5 eV": {"value": 3.1e-14, "with_the_methods'_highest_and_lowest_ionisation_energies": [3.1e-14, 3.2e-14]}, "kT = 10 eV": {"value": 1.5e-13, "with_the_methods'_highest_and_lowest_ionisation_energies": [1.5e-13, 1.5e-13]}}, "on_G₀W₀'s_levels": {"G₀W₀_levels_[binding_eV,kinetic_eV,electrons,make-up]": [[8.1, 39.4, 2, "51% Br 4p, 48% W 5d"], [10.8, 19.1, 3, "100% Br 4p"], [11.0, 19.1, 3, "100% Br 4p"], [11.8, 17.4, 6, "96% Br 4p"], [12.1, 18.5, 2, "78% Br 4p, 22% W 5d"], [12.8, 24.8, 6, "71% Br 4p, 25% W 5d"], [12.8, 25.6, 2, "50% W 5d, 49% Br 4p"], [13.7, 18.6, 2, "78% Br 4p"], [24.3, 14.4, 8, "91% Br 4s"], [50.1, 50.1, 3, "99% W 5p", "DFT's"], [51.5, 49.8, 3, "99% W 5p", "DFT's"], [86.6, 37.2, 2, "98% W 5s", "DFT's"]], "BEB_cross_section_Å²": {"10 eV": 0.368, "12 eV": 1.26, "15 eV": 5.16, "20 eV": 11.0, "30 eV": 17.7, "50 eV": 22.0, "70 eV": 22.2, "100 eV": 20.8, "200 eV": 15.6, "500 eV": 8.77, "1000 eV": 5.22}, "its_peak": {"eV": 62, "Å²": 22.3}, "BEB_rate_coefficient_for_Maxwellian_electrons_m³_per_s": {"kT = 2 eV": 8.8e-16, "kT = 3 eV": 6.6e-15, "kT = 5 eV": 3.9e-14, "kT = 10 eV": 1.8e-13}, "agreement": "Its first level, at 8.10 eV, is 1% below ωB97M-V's vertical ionisation energy. Its peak is 15% above that on Hartree–Fock's levels, and its rate at kT = 3 eV is 33% above theirs."}, "in_ωB97M-V": {"dipole_moment_D": 0.01, "mean_polarisability_Å³": 20.2}, "atoms_in_ωB97X-D3(BJ)_Å": "W 0.000 0.000 0.000; Br 0.566 -2.307 0.128; Br 0.097 0.716 -2.266; Br 1.535 1.269 1.300; Br -2.201 0.324 0.841", "run_times": ["ωB97X-D3(BJ) relaxations of a neutral species, with its vibrations, and its single points in four functionals and with spin–orbit coupling, and its ions at that structure, its Hartree–Fock orbitals and its dipole in small fields, in PySCF (5 atoms): 2,956 s on 8 vCPUs (AMD EPYC).", "ωB97X-D3(BJ) single points of a neutral and its cation, with the neutral's Hartree–Fock orbitals and G0W0 levels, in PySCF (5 atoms): 287 s on 8 vCPUs (Intel Xeon)."]}